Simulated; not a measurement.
{"series": "Guests on Al's site in AlF3 (R-3c)", "what_changes": "the guest", "about": "These values are gathered from the members' own records, and the series may have further members that aren't given here. A pair of members is compared in the methods that have both. The methods disagree on it if two put it in opposite orders, each by more than any stated margin, and it's otherwise too close to tell if one is within that margin. Signs are counted likewise. A percentage is null where the mean size is within the margin. Agreement between methods doesn't show that they're right.", "quantities": [{"quantity": "the donor level, at which it stops being positive, in eV below the conduction-band bottom", "methods_and_checks": ["Each member is one guest atom in a supercell at one k-point, corrected for the cell's size, and usually by a larger cell in r²SCAN, which in narrow gaps has four. With VASP its structures were searched for in PBEsol and relaxed in r²SCAN, with rVV10 where that is named. The hybrids HSE06 and DD-RSH-CAM, in our DFT code, start mainly from those and from each other's, and r²SCAN's levels are set against HSE06's band edges, so the three aren't independent. Spin–orbit coupling is left out. Where an element has several sites, members may be on different ones. A value that isn't settled is left out, and the members' own records have further doubts. On 104 measured levels r²SCAN was 14% of the gap off on average, which passed our mark. It missed on 3d metals on a site and in Ge. On 105 measured levels HSE06 was 13% of the gap off on average, which passed our mark. It missed on 3d metals on a site, on interstitials and in Ge. On 98 measured levels DD-RSH-CAM was 16% of the gap off on average, which passed our mark. It missed on 3d metals on a site, on interstitials, in Ge, on single acceptors, on interstitial hydrogen and on 3d metals. The tests of the method as it's run here weren't blind: the calculation, and our rules for which values count, were refined after results on those cases had been seen, though nothing was fitted to them. In earlier blind tests against measurement, all three passed our mark on hydrogen and missed it on single donors, and r²SCAN passed it on 3d metals and missed it on single acceptors. A level in the gap is never negative, so the tally of signs says nothing here."], "members": [{"member": "Be", "note": "None is counted, though there may be one, in r²SCAN.", "HSE06": 9.06, "DD-RSH-CAM": 11.02}, {"member": "B", "note": "It rests on a trapped carrier's orbital in r²SCAN.", "r²SCAN": 6.84, "HSE06": 8.76, "DD-RSH-CAM": 10.27}, {"member": "C", "r²SCAN": 4.77, "HSE06": 4.26, "DD-RSH-CAM": 5.81}, {"member": "Mg", "note": "None is counted, though there may be one, in r²SCAN. In DD-RSH-CAM a state came from a start with a further trapped hole, which r²SCAN wasn't given.", "HSE06": 9.98, "DD-RSH-CAM": 11.82}, {"member": "Si", "note": "It is (+1/−1) in each method.", "r²SCAN": 1.72, "HSE06": 1.79, "DD-RSH-CAM": 2.94}, {"member": "Ca", "note": "None is counted, though there may be one, in r²SCAN. In DD-RSH-CAM a state came from a start with a further trapped hole, which r²SCAN wasn't given.", "HSE06": 9.76, "DD-RSH-CAM": 11.6}, {"member": "Sc", "note": "None is counted, though there may be one, in r²SCAN. It isn't settled in HSE06 and DD-RSH-CAM."}, {"member": "V", "r²SCAN": 6.7, "HSE06": 7.08, "DD-RSH-CAM": 10.06}, {"member": "Cr", "note": "It has no larger supercell.", "r²SCAN": 7.87, "HSE06": 8.37, "DD-RSH-CAM": 11.6}, {"member": "Fe", "note": "It isn't settled in DD-RSH-CAM. It has no larger supercell.", "r²SCAN": 8.92, "HSE06": 9.59}, {"member": "Co", "note": "It isn't settled in DD-RSH-CAM. At a charge of +2 the larger supercell gave no usable energy for its lowest state.", "r²SCAN": 8.67, "HSE06": 9.52}, {"member": "Ni", "r²SCAN": 8.48, "HSE06": 9.33, "DD-RSH-CAM": 14.24}, {"member": "Cu", "note": "None is counted, though there may be one, in r²SCAN and HSE06. It isn't settled in DD-RSH-CAM. At a charge of +1 the larger supercell gave no usable energy for its lowest state."}, {"member": "Zn", "note": "None is counted, though there may be one, in r²SCAN.", "HSE06": 10.1, "DD-RSH-CAM": 11.98}, {"member": "Ga", "note": "None is counted, though there may be one, in r²SCAN. It isn't settled in HSE06 and DD-RSH-CAM."}, {"member": "Ge", "note": "It is (+1/−1) in each method.", "r²SCAN": 3.96, "HSE06": 3.97, "DD-RSH-CAM": 5.07}, {"member": "As", "note": "It is (+2/0) in each method.", "r²SCAN": 6.85, "HSE06": 6.7, "DD-RSH-CAM": 7.96}, {"member": "Y", "note": "It rests on a trapped carrier's orbital in r²SCAN.", "r²SCAN": 8.6, "HSE06": 10.38, "DD-RSH-CAM": 12.16}, {"member": "Zr", "r²SCAN": 2.95, "HSE06": 3.05, "DD-RSH-CAM": 5.02}, {"member": "Nb", "r²SCAN": 4.48, "HSE06": 4.59, "DD-RSH-CAM": 6.75}, {"member": "Mo", "note": "It was also given starting structures that our other runs suggested, which other members may have lacked.", "r²SCAN": 5.92, "HSE06": 6.06, "DD-RSH-CAM": 8.4}, {"member": "Ru", "r²SCAN": 6.55, "HSE06": 6.8, "DD-RSH-CAM": 9.15}, {"member": "In", "note": "None was found in r²SCAN. It isn't settled in HSE06 and DD-RSH-CAM."}, {"member": "Sn", "r²SCAN": 4.05, "HSE06": 4.04, "DD-RSH-CAM": 5.18}, {"member": "Sb", "note": "It is (+2/0) in DD-RSH-CAM.", "r²SCAN": 6.34, "HSE06": 6.48, "DD-RSH-CAM": 7.9}, {"member": "La", "note": "It rests on a trapped carrier's orbital in r²SCAN.", "r²SCAN": 8.32, "HSE06": 10.03, "DD-RSH-CAM": 11.73}, {"member": "Gd", "note": "It rests on a trapped carrier's orbital in r²SCAN. Its 4f electrons are held in the core.", "r²SCAN": 8.55, "HSE06": 10.29, "DD-RSH-CAM": 12.07}, {"member": "Er", "note": "It rests on a trapped carrier's orbital in r²SCAN. It isn't settled in HSE06. Its 4f electrons are held in the core.", "r²SCAN": 8.67, "DD-RSH-CAM": 12.17}, {"member": "Ta", "r²SCAN": 3.53, "HSE06": 3.56, "DD-RSH-CAM": 5.58}, {"member": "W", "r²SCAN": 5.01, "HSE06": 4.98, "DD-RSH-CAM": 7.15}, {"member": "Pb", "r²SCAN": 6.29, "HSE06": 6.23, "DD-RSH-CAM": 7.63}, {"member": "Bi", "r²SCAN": 8.0, "HSE06": 8.09, "DD-RSH-CAM": 9.95}], "agreement": {"margin": 0.05, "all methods": {"on_each_member's_sign": {"agree": 28, "disagree": 0}, "on_each_pair's_order": {"agree": 331, "disagree": 26, "too_close_to_tell": 7}}, "DD-RSH-CAM against HSE06": {"on_each_member's_sign": {"agree": 25, "disagree": 0}, "on_each_pair's_order": {"agree": 283, "disagree": 14, "too_close_to_tell": 3}, "mean_difference": 1.97, "mean_absolute_difference_as_percent_of_the_mean_size": 28.4, "mean_absolute_difference_in_changes_between_members_as_percent_of_their_mean_size": 25.7}, "r²SCAN against HSE06": {"on_each_member's_sign": {"agree": 23, "disagree": 0}, "on_each_pair's_order": {"agree": 237, "disagree": 13, "too_close_to_tell": 3}, "mean_difference": -0.46, "mean_absolute_difference_as_percent_of_the_mean_size": 7.9, "mean_absolute_difference_in_changes_between_members_as_percent_of_their_mean_size": 24.5}}}, {"quantity": "the acceptor level, at which it turns negative, in eV above the valence-band top", "methods_and_checks": ["Each member is one guest atom in a supercell at one k-point, corrected for the cell's size, and usually by a larger cell in r²SCAN, which in narrow gaps has four. With VASP its structures were searched for in PBEsol and relaxed in r²SCAN, with rVV10 where that is named. The hybrids HSE06 and DD-RSH-CAM, in our DFT code, start mainly from those and from each other's, and r²SCAN's levels are set against HSE06's band edges, so the three aren't independent. Spin–orbit coupling is left out. Where an element has several sites, members may be on different ones. A value that isn't settled is left out, and the members' own records have further doubts. On 104 measured levels r²SCAN was 14% of the gap off on average, which passed our mark. It missed on 3d metals on a site and in Ge. On 105 measured levels HSE06 was 13% of the gap off on average, which passed our mark. It missed on 3d metals on a site, on interstitials and in Ge. On 98 measured levels DD-RSH-CAM was 16% of the gap off on average, which passed our mark. It missed on 3d metals on a site, on interstitials, in Ge, on single acceptors, on interstitial hydrogen and on 3d metals. The tests of the method as it's run here weren't blind: the calculation, and our rules for which values count, were refined after results on those cases had been seen, though nothing was fitted to them. In earlier blind tests against measurement, all three passed our mark on hydrogen and missed it on single donors, and r²SCAN passed it on 3d metals and missed it on single acceptors. A level in the gap is never negative, so the tally of signs says nothing here."], "members": [{"member": "Be", "note": "It rests on a trapped carrier's orbital in r²SCAN.", "r²SCAN": 3.72, "HSE06": 1.85, "DD-RSH-CAM": 5.24}, {"member": "B", "r²SCAN": 9.32, "HSE06": 9.61, "DD-RSH-CAM": 13.29}, {"member": "C", "r²SCAN": 6.25, "HSE06": 6.39, "DD-RSH-CAM": 9.81}, {"member": "Mg", "note": "It rests on a trapped carrier's orbital in r²SCAN. In DD-RSH-CAM a state came from a start with a further trapped hole, which r²SCAN wasn't given.", "r²SCAN": 3.17, "HSE06": 1.21, "DD-RSH-CAM": 4.59}, {"member": "Si", "note": "It is (+1/−1) in each method.", "r²SCAN": 8.8, "HSE06": 8.75, "DD-RSH-CAM": 12.59}, {"member": "Ca", "note": "It rests on a trapped carrier's orbital in r²SCAN. In DD-RSH-CAM a state came from a start with a further trapped hole, which r²SCAN wasn't given.", "r²SCAN": 3.06, "HSE06": 1.25, "DD-RSH-CAM": 4.55}, {"member": "Sc", "note": "It isn't settled in HSE06.", "r²SCAN": 10.18, "DD-RSH-CAM": 13.44}, {"member": "V", "r²SCAN": 7.39, "HSE06": 7.3, "DD-RSH-CAM": 10.48}, {"member": "Cr", "note": "It has no larger supercell.", "r²SCAN": 8.38, "HSE06": 7.9, "DD-RSH-CAM": 11.07}, {"member": "Fe", "note": "It has no larger supercell.", "r²SCAN": 6.83, "HSE06": 6.51, "DD-RSH-CAM": 10.38}, {"member": "Co", "note": "At a charge of +2 the larger supercell gave no usable energy for its lowest state.", "r²SCAN": 5.07, "HSE06": 4.79, "DD-RSH-CAM": 8.31}, {"member": "Ni", "r²SCAN": 3.86, "HSE06": 3.6, "DD-RSH-CAM": 7.02}, {"member": "Cu", "note": "At a charge of +1 the larger supercell gave no usable energy for its lowest state.", "r²SCAN": 4.48, "HSE06": 3.88, "DD-RSH-CAM": 7.11}, {"member": "Zn", "note": "It rests on a trapped carrier's orbital in r²SCAN.", "r²SCAN": 4.13, "HSE06": 1.8, "DD-RSH-CAM": 4.39}, {"member": "Ga", "note": "It is (0/−2) in r²SCAN and DD-RSH-CAM. It isn't settled in HSE06.", "r²SCAN": 9.59, "DD-RSH-CAM": 13.33}, {"member": "Ge", "note": "It is (+1/−1) in each method.", "r²SCAN": 6.56, "HSE06": 6.58, "DD-RSH-CAM": 10.45}, {"member": "As", "r²SCAN": 8.75, "HSE06": 8.7, "DD-RSH-CAM": 11.92}, {"member": "Y", "note": "None was found in each method."}, {"member": "Zr", "r²SCAN": 9.35, "HSE06": 9.43, "DD-RSH-CAM": 13.17}, {"member": "Nb", "r²SCAN": 8.72, "HSE06": 8.74, "DD-RSH-CAM": 12.04}, {"member": "Mo", "note": "It was also given starting structures that our other runs suggested, which other members may have lacked.", "r²SCAN": 9.6, "HSE06": 9.41, "DD-RSH-CAM": 12.89}, {"member": "Ru", "r²SCAN": 6.86, "HSE06": 6.75, "DD-RSH-CAM": 9.91}, {"member": "In", "note": "It is (0/−2) in DD-RSH-CAM. It isn't settled in HSE06.", "r²SCAN": 9.14, "DD-RSH-CAM": 12.87}, {"member": "Sn", "r²SCAN": 6.8, "HSE06": 6.75, "DD-RSH-CAM": 10.41}, {"member": "Sb", "note": "It is (0/−2) in each method.", "r²SCAN": 9.18, "HSE06": 9.08, "DD-RSH-CAM": 12.35}, {"member": "La", "note": "None is counted, though there may be one, in each method."}, {"member": "Gd", "note": "None was found in each method. Its 4f electrons are held in the core."}, {"member": "Er", "note": "None was found in r²SCAN and DD-RSH-CAM. It isn't settled in HSE06. Its 4f electrons are held in the core."}, {"member": "Ta", "r²SCAN": 9.21, "HSE06": 9.3, "DD-RSH-CAM": 13.17}, {"member": "W", "note": "It is (0/−2) in HSE06 and DD-RSH-CAM.", "r²SCAN": 9.75, "HSE06": 9.87, "DD-RSH-CAM": 13.52}, {"member": "Pb", "r²SCAN": 5.1, "HSE06": 5.05, "DD-RSH-CAM": 8.54}, {"member": "Bi", "note": "It is (0/−2) in DD-RSH-CAM.", "r²SCAN": 9.19, "HSE06": 9.18, "DD-RSH-CAM": 12.57}], "agreement": {"margin": 0.05, "all methods": {"on_each_member's_sign": {"agree": 28, "disagree": 0}, "on_each_pair's_order": {"agree": 346, "disagree": 13, "too_close_to_tell": 19}}, "DD-RSH-CAM against r²SCAN": {"on_each_member's_sign": {"agree": 28, "disagree": 0}, "on_each_pair's_order": {"agree": 347, "disagree": 12, "too_close_to_tell": 19}, "mean_difference": 3.11, "mean_absolute_difference_as_percent_of_the_mean_size": 43.0, "mean_absolute_difference_in_changes_between_members_as_percent_of_their_mean_size": 34.1}, "HSE06 against r²SCAN": {"on_each_member's_sign": {"agree": 25, "disagree": 0}, "on_each_pair's_order": {"agree": 283, "disagree": 3, "too_close_to_tell": 14}, "mean_difference": -0.394, "mean_absolute_difference_as_percent_of_the_mean_size": 6.6, "mean_absolute_difference_in_changes_between_members_as_percent_of_their_mean_size": 26.8}}}, {"quantity": "formation energy from the elements at 0 K, with the Fermi level in mid-gap, in eV", "methods_and_checks": ["The guest comes from its element at 0 K, and any atom that it replaces returns to its own, so no compound limits their chemical potentials. The Fermi level is in the middle of HSE06's gap, and each method has its own lowest charge there. The elements have r²SCAN's structures and magnetic orders in each method, but for weak moments and moves worth under 0.05 eV, and any change that r²SCAN found in a larger supercell is added in each. Unless it's noted otherwise, the r²SCAN and rev-vdW-DF2 values are VASP's, shifted by our DFT code's difference from it on single points in r²SCAN. The HSE06 value comes from the same code and supercells as its levels, with no dispersion forces. The rev-vdW-DF2 value comes from single points in VASP on r²SCAN's structures and spins, at each charge within 0.5 eV of the lowest in r²SCAN. HSE06's and rev-vdW-DF2's formation energies haven't been checked against measurements."], "members": [{"member": "Be", "r²SCAN": 3.93, "HSE06": 3.8, "rev-vdW-DF2": 3.6}, {"member": "B", "note": "The shift of VASP's values is 0.26 eV downwards.", "r²SCAN": 6.59, "HSE06": 6.29, "rev-vdW-DF2": 6.13}, {"member": "C", "note": "The shift of VASP's values is 0.60 eV downwards.", "r²SCAN": 13.81, "HSE06": 13.25, "rev-vdW-DF2": 12.93}, {"member": "Mg", "note": "In DD-RSH-CAM a state came from a start with a further trapped hole, which r²SCAN wasn't given.", "r²SCAN": 1.9, "HSE06": 1.89, "rev-vdW-DF2": 1.68}, {"member": "Si", "note": "The shift of VASP's values is 0.21 eV downwards.", "r²SCAN": 2.48, "HSE06": 2.36, "rev-vdW-DF2": 2.4}, {"member": "Ca", "note": "The shift of VASP's values is 0.24 eV downwards. In DD-RSH-CAM a state came from a start with a further trapped hole, which r²SCAN wasn't given.", "r²SCAN": 2.0, "HSE06": 2.02, "rev-vdW-DF2": 1.6}, {"member": "Cr", "note": "HSE06's value rests on elemental Cr, and a hybrid is poorly suited to a magnetic metal. It has no larger supercell.", "r²SCAN": 3.17, "HSE06": 2.83, "rev-vdW-DF2": 3.8}, {"member": "Fe", "note": "HSE06's value rests on elemental Fe, and a hybrid is poorly suited to a magnetic metal. The shift of VASP's values is 0.23 eV downwards. It has no larger supercell.", "r²SCAN": 5.29, "HSE06": 4.49, "rev-vdW-DF2": 5.84}, {"member": "Co", "note": "HSE06's value rests on elemental Co, and a hybrid is poorly suited to a magnetic metal. At a charge of +2 the larger supercell gave no usable energy for its lowest state.", "r²SCAN": 6.96, "HSE06": 5.61, "rev-vdW-DF2": 7.71}, {"member": "Cu", "note": "The shift of VASP's values is 0.22 eV downwards. At a charge of +1 the larger supercell gave no usable energy for its lowest state.", "r²SCAN": 8.43, "HSE06": 7.85, "rev-vdW-DF2": 8.6}, {"member": "Zn", "r²SCAN": 5.91, "HSE06": 5.75, "rev-vdW-DF2": 5.78}, {"member": "Ge", "note": "The shift of VASP's values is 0.24 eV downwards.", "r²SCAN": 6.16, "HSE06": 6.1, "rev-vdW-DF2": 6.09}, {"member": "As", "r²SCAN": 8.42, "HSE06": 8.24, "rev-vdW-DF2": 7.34}, {"member": "Y", "note": "HSE06's value rests on elemental Y, and a hybrid is poorly suited to a metal with partly filled d bands.", "r²SCAN": -0.9, "HSE06": -0.94, "rev-vdW-DF2": -1.04}, {"member": "Zr", "note": "HSE06's value rests on elemental Zr, and a hybrid is poorly suited to a metal with partly filled d bands.", "r²SCAN": -0.22, "HSE06": -0.23, "rev-vdW-DF2": -0.3}, {"member": "Nb", "note": "HSE06's value rests on elemental Nb, and a hybrid is poorly suited to a metal with partly filled d bands.", "r²SCAN": 3.65, "HSE06": 3.5, "rev-vdW-DF2": 3.66}, {"member": "Mo", "note": "HSE06's value rests on elemental Mo, and a hybrid is poorly suited to a metal with partly filled d bands. The shift of VASP's values is 0.24 eV downwards. It was also given starting structures that our other runs suggested, which other members may have lacked.", "r²SCAN": 5.66, "HSE06": 5.4, "rev-vdW-DF2": 6.07}, {"member": "Ru", "note": "HSE06's value rests on elemental Ru, and a hybrid is poorly suited to a metal with partly filled d bands. The shift of VASP's values is 0.27 eV downwards.", "r²SCAN": 8.68, "HSE06": 8.01, "rev-vdW-DF2": 8.83}, {"member": "In", "note": "The shift of VASP's values is 0.23 eV downwards.", "r²SCAN": 4.87, "rev-vdW-DF2": 4.97}, {"member": "Sn", "note": "The shift of VASP's values is 0.28 eV downwards.", "r²SCAN": 6.08, "HSE06": 6.28, "rev-vdW-DF2": 5.96}, {"member": "Sb", "r²SCAN": 7.78, "HSE06": 7.82, "rev-vdW-DF2": 6.98}, {"member": "Gd", "note": "The shift of VASP's values is 0.25 eV upwards. The 4f electrons of Gd are held in the core, in the metal too, which may move all these values alike by some tenths of an eV. Its 4f electrons are held in the core.", "r²SCAN": -0.26, "HSE06": -0.23, "rev-vdW-DF2": -0.32}, {"member": "Er", "note": "The shift of VASP's values is 0.37 eV upwards. The 4f electrons of Er are held in the core, in the metal too, which may move all these values alike by some tenths of an eV. Its 4f electrons are held in the core.", "r²SCAN": -0.72, "rev-vdW-DF2": -0.74}, {"member": "Ta", "note": "HSE06's value rests on elemental Ta, and a hybrid is poorly suited to a metal with partly filled d bands. The shift of VASP's values is 0.26 eV downwards.", "r²SCAN": 3.69, "HSE06": 3.63, "rev-vdW-DF2": 3.71}, {"member": "W", "note": "HSE06's value rests on elemental W, and a hybrid is poorly suited to a metal with partly filled d bands. The shift of VASP's values is 0.41 eV downwards.", "r²SCAN": 6.89, "HSE06": 6.86, "rev-vdW-DF2": 6.89}, {"member": "Pb", "r²SCAN": 8.6, "HSE06": 8.82, "rev-vdW-DF2": 8.07}, {"member": "Bi", "r²SCAN": 7.28, "HSE06": 7.43, "rev-vdW-DF2": 6.68}], "agreement": {"margin": 0.1, "all methods": {"on_each_member's_sign": {"agree": 27, "disagree": 0}, "on_each_pair's_order": {"agree": 320, "disagree": 19, "too_close_to_tell": 12}}, "rev-vdW-DF2 against r²SCAN": {"on_each_member's_sign": {"agree": 27, "disagree": 0}, "on_each_pair's_order": {"agree": 327, "disagree": 10, "too_close_to_tell": 14}, "mean_difference": -0.119, "mean_absolute_difference_as_percent_of_the_mean_size": 6.3, "mean_absolute_difference_in_changes_between_members_as_percent_of_their_mean_size": 12.5}, "HSE06 against r²SCAN": {"on_each_member's_sign": {"agree": 25, "disagree": 0}, "on_each_pair's_order": {"agree": 286, "disagree": 5, "too_close_to_tell": 9}, "mean_difference": -0.206, "mean_absolute_difference_as_percent_of_the_mean_size": 4.8, "mean_absolute_difference_in_changes_between_members_as_percent_of_their_mean_size": 9.6}}}, {"quantity": "its charge with the Fermi level in mid-gap", "methods_and_checks": ["Each member is one guest atom in a supercell at one k-point, corrected for the cell's size, and usually by a larger cell in r²SCAN, which in narrow gaps has four. With VASP its structures were searched for in PBEsol and relaxed in r²SCAN, with rVV10 where that is named. The hybrids HSE06 and DD-RSH-CAM, in our DFT code, start mainly from those and from each other's, and r²SCAN's levels are set against HSE06's band edges, so the three aren't independent. Spin–orbit coupling is left out. Where an element has several sites, members may be on different ones. A value that isn't settled is left out, and the members' own records have further doubts. On 104 measured levels r²SCAN was 14% of the gap off on average, which passed our mark. It missed on 3d metals on a site and in Ge. On 105 measured levels HSE06 was 13% of the gap off on average, which passed our mark. It missed on 3d metals on a site, on interstitials and in Ge. On 98 measured levels DD-RSH-CAM was 16% of the gap off on average, which passed our mark. It missed on 3d metals on a site, on interstitials, in Ge, on single acceptors, on interstitial hydrogen and on 3d metals. The tests of the method as it's run here weren't blind: the calculation, and our rules for which values count, were refined after results on those cases had been seen, though nothing was fitted to them. In earlier blind tests against measurement, all three passed our mark on hydrogen and missed it on single donors, and r²SCAN passed it on 3d metals and missed it on single acceptors. In the tallies, a charge of 0 or two equal charges count as too close to tell."], "members": [{"member": "Be", "r²SCAN": -1.0, "HSE06": -1.0, "DD-RSH-CAM": -1.0}, {"member": "B", "r²SCAN": 0.0, "HSE06": 0.0, "DD-RSH-CAM": 0.0}, {"member": "C", "r²SCAN": 1.0, "HSE06": 1.0, "DD-RSH-CAM": 1.0}, {"member": "Mg", "note": "In DD-RSH-CAM a state came from a start with a further trapped hole, which r²SCAN wasn't given.", "r²SCAN": -1.0, "HSE06": -1.0, "DD-RSH-CAM": -1.0}, {"member": "Si", "r²SCAN": 1.0, "HSE06": 1.0, "DD-RSH-CAM": 1.0}, {"member": "Ca", "note": "In DD-RSH-CAM a state came from a start with a further trapped hole, which r²SCAN wasn't given.", "r²SCAN": -1.0, "HSE06": -1.0, "DD-RSH-CAM": -1.0}, {"member": "Cr", "note": "It has no larger supercell.", "r²SCAN": 0.0, "HSE06": 0.0, "DD-RSH-CAM": 0.0}, {"member": "Fe", "note": "It has no larger supercell.", "r²SCAN": 0.0, "HSE06": 0.0, "DD-RSH-CAM": 0.0}, {"member": "Co", "note": "At a charge of +2 the larger supercell gave no usable energy for its lowest state.", "r²SCAN": -1.0, "HSE06": -1.0}, {"member": "Cu", "note": "At a charge of +1 the larger supercell gave no usable energy for its lowest state.", "r²SCAN": -1.0, "HSE06": -1.0}, {"member": "Zn", "r²SCAN": -1.0, "HSE06": -1.0, "DD-RSH-CAM": -1.0}, {"member": "Ge", "r²SCAN": 1.0, "HSE06": 1.0, "DD-RSH-CAM": 1.0}, {"member": "As", "r²SCAN": 0.0, "HSE06": 0.0, "DD-RSH-CAM": 0.0}, {"member": "Y", "r²SCAN": 0.0, "HSE06": 0.0, "DD-RSH-CAM": 0.0}, {"member": "Zr", "r²SCAN": 1.0, "HSE06": 1.0, "DD-RSH-CAM": 1.0}, {"member": "Nb", "r²SCAN": 1.0, "HSE06": 1.0, "DD-RSH-CAM": 1.0}, {"member": "Mo", "note": "It was also given starting structures that our other runs suggested, which other members may have lacked.", "r²SCAN": 0.0, "HSE06": 0.0, "DD-RSH-CAM": 0.0}, {"member": "Ru", "r²SCAN": 0.0, "HSE06": 0.0, "DD-RSH-CAM": 0.0}, {"member": "In", "r²SCAN": 0.0, "DD-RSH-CAM": 0.0}, {"member": "Sn", "r²SCAN": 1.0, "HSE06": 1.0, "DD-RSH-CAM": 1.0}, {"member": "Sb", "r²SCAN": 0.0, "HSE06": 0.0, "DD-RSH-CAM": 0.0}, {"member": "Gd", "note": "Its 4f electrons are held in the core.", "r²SCAN": 0.0, "HSE06": 0.0, "DD-RSH-CAM": 0.0}, {"member": "Er", "note": "Its 4f electrons are held in the core.", "r²SCAN": 0.0, "DD-RSH-CAM": 0.0}, {"member": "Ta", "r²SCAN": 1.0, "HSE06": 1.0, "DD-RSH-CAM": 1.0}, {"member": "W", "r²SCAN": 1.0, "HSE06": 1.0, "DD-RSH-CAM": 1.0}, {"member": "Pb", "r²SCAN": -1.0, "HSE06": -1.0, "DD-RSH-CAM": 1.0}, {"member": "Bi", "r²SCAN": 0.0, "HSE06": 0.0, "DD-RSH-CAM": 0.0}], "agreement": {"all methods": {"on_each_member's_sign": {"agree": 14, "disagree": 1, "too_close_to_tell": 12}, "on_each_pair's_order": {"agree": 212, "disagree": 12, "too_close_to_tell": 123}}, "HSE06 against r²SCAN": {"on_each_member's_sign": {"agree": 15, "disagree": 0, "too_close_to_tell": 10}, "on_each_pair's_order": {"agree": 206, "disagree": 0, "too_close_to_tell": 94}, "mean_difference": 0.0, "mean_absolute_difference_as_percent_of_the_mean_size": 0.0, "mean_absolute_difference_in_changes_between_members_as_percent_of_their_mean_size": 0.0}, "DD-RSH-CAM against r²SCAN": {"on_each_member's_sign": {"agree": 12, "disagree": 1, "too_close_to_tell": 12}, "on_each_pair's_order": {"agree": 176, "disagree": 12, "too_close_to_tell": 112}, "mean_difference": 0.08, "mean_absolute_difference_as_percent_of_the_mean_size": 15.4, "mean_absolute_difference_in_changes_between_members_as_percent_of_their_mean_size": 20.3}}}, {"quantity": "the distance from the guest to its nearest atom at that charge, in Å", "methods_and_checks": ["It is VASP's, in the first supercell, after a search in PBEsol, and wasn't checked against measurement. Each functional relaxes from the last one's structure, and stops once it's predicted to gain under 8 meV more (16 in r²SCAN, after its first step), so distances may be a few hundredths of an Å off its own minimum, or still the last one's."], "members": [{"member": "Be", "r²SCAN": 1.76}, {"member": "B", "r²SCAN": 1.39}, {"member": "C", "r²SCAN": 1.31}, {"member": "Mg", "note": "In DD-RSH-CAM a state came from a start with a further trapped hole, which r²SCAN wasn't given.", "r²SCAN": 1.92}, {"member": "Si", "r²SCAN": 1.7}, {"member": "Ca", "note": "In DD-RSH-CAM a state came from a start with a further trapped hole, which r²SCAN wasn't given.", "r²SCAN": 2.13}, {"member": "Cr", "note": "It has no larger supercell.", "r²SCAN": 1.9}, {"member": "Fe", "note": "It has no larger supercell.", "r²SCAN": 1.91}, {"member": "Co", "note": "At a charge of +2 the larger supercell gave no usable energy for its lowest state.", "r²SCAN": 1.98}, {"member": "Cu", "note": "At a charge of +1 the larger supercell gave no usable energy for its lowest state.", "r²SCAN": 1.9}, {"member": "Zn", "r²SCAN": 1.97}, {"member": "Ge", "r²SCAN": 1.8}, {"member": "As", "r²SCAN": 2.01}, {"member": "Y", "r²SCAN": 2.11}, {"member": "Zr", "r²SCAN": 1.99}, {"member": "Nb", "r²SCAN": 1.96}, {"member": "Mo", "note": "It was also given starting structures that our other runs suggested, which other members may have lacked.", "r²SCAN": 2.02}, {"member": "Ru", "r²SCAN": 1.98}, {"member": "In", "r²SCAN": 2.03}, {"member": "Sn", "r²SCAN": 1.96}, {"member": "Sb", "r²SCAN": 2.11}, {"member": "Gd", "note": "Its 4f electrons are held in the core.", "r²SCAN": 2.13}, {"member": "Er", "note": "Its 4f electrons are held in the core.", "r²SCAN": 2.1}, {"member": "Ta", "r²SCAN": 1.95}, {"member": "W", "r²SCAN": 1.95}, {"member": "Pb", "r²SCAN": 2.29}, {"member": "Bi", "r²SCAN": 2.2}]}]}